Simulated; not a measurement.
{"formula": "K2CaV2O7", "space_group": "P-1", "property": "large polarons", "method": {"name": "r²SCAN, by Fröhlich's model and Feynman's solution of it, from the band masses, the Born charges and the vibrations at Γ", "program": "dft", "known_error": "In our tests on six simple semiconductors and halides, the electrons' coupling lay within 20% of the value that follows from measurements in five (listed by Devreese, arXiv:cond-mat/0004497) and was half of it in CuCl (whose measured phonon we took from memory), and holes, edges of d or f bands and compounds of Pb, Bi or Po weren't tested."}, "notes": ["Masses are in electron masses, at the polar phonons' energy from each band edge, and α is the Fröhlich coupling. The model leaves out short-range forces, which can trap a carrier whatever its α.", "Here k is in the reciprocal vectors of the cell that is given.", "The remaining notes are on the crystal's structure and ground state.", "In a chromate or an alkali metal's vanadate, the gap in r²SCAN can be too wide, as four were by 15 to 23% in our tests."], "structure": {"cell": {"a": 5.799, "b": 7.148, "c": 10.433, "alpha": 99.64, "beta": 105.84, "gamma": 106.34}, "sites": [["K", "2i", 0.0775, 0.2225, 0.448], ["K", "2i", 0.3701, 0.109, 0.2112], ["Ca", "2i", 0.2792, 0.2718, 0.858], ["V", "2i", 0.1253, 0.7172, 0.8966], ["V", "2i", 0.2985, 0.7003, 0.3602], ["O", "2i", 0.0248, 0.7535, 0.0309], ["O", "2i", 0.0984, 0.8343, 0.3336], ["O", "2i", 0.1356, 0.442, 0.2535], ["O", "2i", 0.2211, 0.9373, 0.8557], ["O", "2i", 0.3724, 0.6859, 0.5232], ["O", "2i", 0.3732, 0.6266, 0.9287], ["O", "2i", 0.4379, 0.1969, 0.679]], "relaxed_in": "r²SCAN", "starting_structure": "a calculated one from the Materials Cloud three-dimensional crystals database, as copied in the data set Massive Atomic Diversity"}, "values": {"electron_frohlich_coupling": 12.7, "electron_polaron_binding_meV": null, "electron_polaron_mass_m_e": null, "hole_frohlich_coupling": 11.6, "hole_polaron_binding_meV": null, "hole_polaron_mass_m_e": null, "mean_longitudinal_polar_phonon_meV": 49}, "ground_state": {"method": "r²SCAN", "program": "dft", "energy_above_hull_meV_per_atom": 0, "magnetic_order": "none"}, "notes_on_the_results": {"notes": ["ε∞ is 3.01 and ε₀ is 7.67, and 1/ε∞ − 1/ε₀, as a mean over directions, is 0.201. The longitudinal polar modes that screen most lie between 16 and 120 meV. One mean stands for them only roughly.", "Electrons, at a point near k = (0.31, 0.19, −0.06): the conductivity mass is 15, and α uses ⟨√m⟩² = 12. Summed over the polar modes, α is 12.70, and with a mean phonon of 49 meV the length √(ħ/2mω) is 2.5 Å. The polaron is bound by 969 meV, and its mass is 6600. With the band's anisotropy, the coupling adds to the polaron's mass, to first order, as α = 14.56 would in a round band. By direction and band, the masses run from about 6.2 to 36 or more, so one mass stands for them only roughly. The polaron's binding and mass count as no value, since so strongly coupled a carrier may well trap itself and hop, which a large polaron's model doesn't describe. Many carriers would lie further from the edge than the band was followed, so the conductivity mass and the polaron's mass are rough.", "Holes, at the zone-boundary point k = (0, 0.5, −0.5): the conductivity mass is 8.4, and α uses ⟨√m⟩² = 10. Summed over the polar modes, α is 11.59, and with a mean phonon of 48 meV the length √(ħ/2mω) is 2.8 Å. The polaron is bound by 825 meV, and its mass is 3700. With the band's anisotropy, the coupling adds to the polaron's mass, to first order, as α = 16.63 would in a round band. By direction and band, the masses run from about 2.8 to 60 or more, so one mass stands for them only roughly. The polaron's binding and mass count as no value, since so strongly coupled a carrier may well trap itself and hop, which a large polaron's model doesn't describe. Many carriers would lie further from the edge than the band was followed, so the conductivity mass and the polaron's mass are rough.", "Each band within 0.12 eV of an edge is calculated out to 0.4 Å⁻¹ from it, and interpolated smoothly between the calculated directions. The conductivity mass is from the carriers' mean squared speed in those bands, by Boltzmann's weights. Their kT is set to two fifths of the phonons' energy, so that a parabolic band's current would be carried at that energy.", "For the coupling and the range of masses, a band is taken as a parabola in each direction, which understates α and the polaron's mass where it flattens further out. Where it doesn't reach the phonons' energy, the parabola is fitted where it comes nearest to that, and is rough. In the coupling, a split-off band counts by its Boltzmann factor at 300 K, or is left out if it's over 0.04 eV away and flat in some direction. A polaron's mass is the conductivity mass times the factor that Feynman's whole solution gives for the ellipsoid that best fits its band."]}, "run_times": {"this_property": ["r²SCAN DFPT Γ-point phonons, permittivity and Born charges with their ground state (24 atoms, 24 k-points, further k-points of its own for the field's response): 1.8 min on 16 vCPUs (Intel Xeon).", "r²SCAN single point with band energies, 2 runs (24 atoms, 24 k-points): 22 s (bands at 189 k-points) and 63 s (bands at 393 k-points) on 16 vCPUs (Intel Xeon).", "r²SCAN single point with band energies (24 atoms, 24 k-points, bands at 1 k-point): 20 s on 4 vCPUs (Intel Xeon).", "Together these used 52 vCPU-minutes."]}}